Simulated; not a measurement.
{"formula": "TlNbOI4", "space_group": "C2", "property": "band gap", "method": {"name": "HSE06, without phonons or spin–orbit coupling, but for the values that name the coupling", "program": "dft", "known_error": "We have no test on such crystals, and in our tests on other compounds of early transition metals HSE06 was usually wider than the measured gap, mostly an edge of absorption, by 0.4 to 1.0 eV."}, "notes": ["HSE06's band edges were sought on its k-mesh, at points where the ground state's bands lie at or near their edges, and where its own levels pointed to a narrower gap. So a place that symmetry doesn't fix is usually taken from those bands, and is only rough.", "The change that spin–orbit coupling makes to the gap is from HSE06 made self-consistent with it.", "In our tests on five halides of Tl or Pb, HSE06's gap with the coupling was 0.4 to 1.0 eV narrower than the measured one.", "Coordinates of k are in the reciprocal axes of the conventional cell."], "values": {"band_gap_eV": 0.99, "gap_type": "indirect", "valence_top_at": "zone-boundary point k = (0, 0, 0.5)", "conduction_bottom_at": "near k = (0, 0.52, 0)", "least_direct_gap_eV": 1.26, "least_direct_gap_at": "zone-boundary point k = (0, 0, 0.5)", "band_gap_with_spin_orbit_eV": 0.78, "least_direct_gap_with_spin_orbit_eV": 1.08}, "structure": {"cell": {"a": 14.389, "b": 4.022, "c": 8.156, "beta": 106.8}, "sites": [["Tl", "2a", 0, 0, 0], ["Nb", "2b", 0, 0.561, 0.5], ["O", "2b", 0, 0.0017, 0.5], ["I", "4c", 0.1414, 0.4936, 0.3314], ["I", "4c", 0.1445, 0.4945, 0.8114]], "relaxed_in": "r²SCAN+rVV10", "starting_structure": "a calculated one, made by putting other elements into a structure from the Materials Project or the Crystallography Open Database and relaxing it with the learned potential PET-OMat"}, "ground_state": {"method": "r²SCAN+rVV10", "program": "dft", "energy_above_hull_meV_per_atom": 0, "band_gap_eV": 0.64, "band_gap_with_spin_orbit_eV": 0.44, "magnetic_order": "none"}, "notes_on_the_results": {"notes": ["The coupling changes the ground state's gap by at most a third, and on average narrows its direct gaps by under a third of the least one, so the bands are taken not to be inverted by it."]}, "run_times": {"this_property": ["HSE06 single point with band energies, 3 runs (7 atoms, bands at 5 k-points): from 19 s (48 k-points) to 40 s (36 k-points) on 16 vCPUs, summing to 87 s.", "HSE06 single point, 3 runs (7 atoms): from 11 s (36 k-points) to 21 s (80 k-points) on 16 vCPUs, summing to 49 s.", "HSE06+SOC single point with band energies (7 atoms, 48 k-points, bands at 4 k-points): 2.1 min on 16 vCPUs (AMD EPYC).", "Together these used 70 vCPU-minutes."]}}